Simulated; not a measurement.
{"formula": "SrPd4Cu2Ga", "space_group": "R-3m", "property": "Bader charges", "method": {"name": "r²SCAN, with Bader's analysis of the density", "program": "our DFT code", "known_error": "In our tests on over 100 crystals, our DFT code's and VASP's mean charges of an element differed by 0.01 e in the median, and by about 0.3 e at most, in perchlorates, where our DFT code's match a calculation with all the electrons."}, "notes": ["Sites are numbered by element in the order of the structure's list, and are given only where an element's atoms differ by 0.05 e or more.", "A Bader charge is not an oxidation state: in a salt it's usually smaller, and in an alloy it also counts how the atoms share the space.", "Our own script averages the atoms' charges, and gives any maximum of the density on a bond between two like atoms of a non-metal or metalloid to those atoms.", "Electrons between the atoms, as in an electride, count as an atom's unless the density has a maximum there."], "structure": {"cell": {"a": 4.256, "c": 26.251}, "sites": [["Sr", "3a", 0, 0, 0], ["Pd", "6c", 0, 0, 0.133], ["Pd", "6c", 0, 0, 0.4073], ["Cu", "6c", 0, 0, 0.2388], ["Ga", "3b", 0, 0, 0.5]], "relaxed_in": "r²SCAN", "starting_structure": "a calculated one from the Alexandria database"}, "values": {"mean_charges_e": {"Sr": 1.37, "Pd": -0.54, "Cu": 0.06, "Ga": 0.69}, "charges_of_unlike_sites_e": {"Pd1": -0.39, "Pd2": -0.7}, "mean_basin_volumes_Å3": {"Sr": 19.0, "Pd": 19.7, "Cu": 14.2, "Ga": 11.2}}, "ground_state": {"method": "r²SCAN", "program": "our DFT code", "energy_above_hull_meV_per_atom": 105, "magnetic_order": "none"}, "run_times": {"this_property": ["Our DFT code, r²SCAN single point with Bader charges (8 atoms, 722 k-points): 38 s on 4 vCPUs (Intel Xeon)."]}}